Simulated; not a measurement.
{"film": "amorphous In–Hf–Zn oxide (In:Hf:Zn = 3:1:2)", "defect": "one added H", "series": "Added H atoms in amorphous In–Hf–Zn oxide (In:Hf:Zn = 3:1:2), from site to site", "method": "Plane-wave PAW DFT in our DFT code, at the one k-point (¼, ¼, ¼) and at the film's own fixed lattice. r²SCAN found the structures, with the middle of a smooth cutoff at 330 eV in the searches and then at 540 eV. HSE06, DD-PBE0 and HISS are single points at those structures, at 510 eV. DD-PBE0 has 1/ε∞ = 0.251 of exact exchange, by the film's calculated ε∞, and HISS is a double range-separated hybrid. An even number of electrons was relaxed without spin, and then tested for a lower magnetic state in r²SCAN, but in the hybrids only at saddles with a narrow gap. \"HSE06, relaxed\" is no single point, but has each structure converged again in HSE06. At each charge DFT relaxed starting structures about the site, and for a full shell that stayed there a learned potential proposed more. The lowest form at the site was taken, which needn't be the lowest in the cell. Where hops were searched, it then settled, step by step, into any lower minimum that it reaches with its electrons kept, either over less than 0.2 eV or, if that minimum is no hop away, by a way no higher than its lowest hop. Values are for the settled form unless they say otherwise. H was searched throughout one sphere, of radius 3.5 Å about an O, so its forms lie at different places. At +1 it's a hydroxyl. At −1 it was searched as H⁻ on metal, and separately as a hydroxyl beside two electrons that metals trap within 4.2 Å of the H, and a level takes the lower of those in each method unless it says otherwise. That second search mostly began by drawing two metals together as the O between them made way, or by making room for a lone pair on any Sn, Sb or Ge. It had no learned potential, hops or settling, so how fast its form arises is unknown, and charge 0 wasn't started from it. A formation energy has the Fermi level at the conduction edge, counts O from ½O₂ and H from ½H₂ at rest, and has Kumagai and Oba's correction for a charge's images. A level (q/q′) is the Fermi level at which those charges tie. Levels are counted from the same method's conduction edge in the perfect cell, with its atoms at rest, so a negative one is in the gap and a positive one in the band. That edge is at Γ, from a 2×2×2 mesh. Electrons that spread over more than a quarter of the atoms are the band's, and give no value. Atoms' shares and charges, lengths and harmonic wavenumbers are r²SCAN's. A free energy adds the ideal gas and three modes for each atom that comes or goes, and no other change in the film's vibrations or edges. To see whether the glass itself had relaxed, each full shell's form was undone, with any missing O put back in the best of up to 25 holes. A form one hop away wasn't, and may include such a gain. It's the end of one of the lowest few hops, and others may end lower. A metal counts as bonded to O and to H within 2.65 and 2.45 Å for In, 2.75 and 2.45 Å for Hf and 2.5 and 2.25 Å for Zn. A bond to O is broken or made if it passes that by 0.15 Å on both sides. Coordinates are in Å from the O, the vacant site, the H or the middle of two H.", "film's_making": "The film is modelled by 6 cubic and periodic cells of 145 atoms, with no surface and no hydrogen of their own. They're fully oxidised (In at +3, Hf at +4, Zn at +2), so no cation dopes them, and they have no carriers. A learned potential cooled each from a melt, at 30 K/ps from 1,900 to 700 K, at no pressure. Its cations began mixed at random, and cells so small can't show whether they would separate. 1 more of this film's cells was dropped for beginning to crystallise. r²SCAN relaxed the cells to zero pressure, though a cube keeps a shear stress, mostly of 1 to 2 GPa, and aged them: it put a vacancy (neutral, and +2) or a proton at each O, or a hydride beside each metal atom, relaxed, undid that and relaxed again, and kept forms that were over 0.04 eV lower with no O–O or metal–metal bond. A wider search can still find lower ones. A sputtered or ALD film isn't made so, and its structure may differ.", "known_errors": "A random sample of defects was repeated, across some tens of amorphous oxides of In or Sn with various other cations. At the same structures, 34 r²SCAN levels differed in VASP by 0.03 eV, and 70 formation energies by 0.05 (root mean squares; 2 and 4% of the gap). From each method's conduction edge, 136 levels lay on average 0.53 eV higher in r²SCAN than in the RPA with G₀W₀'s edge, and 0.38 higher in HSE06 (20 and 14% of G₀W₀'s gap). DD-PBE0's and HISS's differed from the RPA's by 2 and 4% of it (root mean squares), though their gaps are 19 and 23% wider. None of those was a one-electron level, or that of a hydroxyl's own search. At 16 sites in ten oxides with other cations than In, Ga and Zn, about 50% more starts were added to r²SCAN's search for a hydroxyl at −1. Fourteen kept their energy within 0.05 eV. One came out 0.09 eV higher, and one 0.74 lower, which lowers its level by about a third of r²SCAN's gap. The following tests are of the same methods in amorphous In–Ga–Zn oxides. At 34 sites r²SCAN's search was repeated with twice the effort and another seed. Of their 60 forms, 49 kept their energy within 0.05 eV. Seven came out lower, by up to 0.4 eV (about 30% of r²SCAN's gap), and four higher, by up to 0.75. Forms in five compositions were relaxed again in cells eight times as large, in r²SCAN at the lower cutoff and with no new search. Some bare vacancies then gave their electrons to the band, and fell by 0.4 to 1.5 eV (30% of r²SCAN's gap or more), so the small cell can hold forms that a film wouldn't. They were all three neutral ones whose filled level lay within 0.3 eV of the conduction edge, three of 13 from there to 0.7, and seven of nine at +1 within 0.6, but none of 13 deeper forms. With electrons kept at the defect, 39 levels moved by 0.05 eV (root mean square; 4% of that gap), and 81 formation energies by 0.06, but 20 others, in which more than five atoms move over 0.5 Å, by 0.18 (15%). Those tests were made before the hydroxyl was searched at −1. With about twice the starts its energy stayed within 0.05 eV at 17 of 24 sites, fell at six, by up to 0.3 eV (about 25% of r²SCAN's gap), and rose at one, by 0.4. A site then also starts from the whole cell's other minima, which lowered about one in eight, by a median of 0.3 eV and up to 1.2. Others may be missed by as much. In cells eight times as large, 20 forms with two electrons trapped beside one H were relaxed again too. Five of the nine whose filled level lay over r²SCAN's conduction edge or within 0.3 eV of it gave them to the band, but none of 11 deeper ones. With their electrons kept, their levels moved by 0.05 eV (root mean square; 3% of r²SCAN's gap). With the hydroxyl, 13 r²SCAN levels differed in VASP by 0.02 eV (2% of the gap), and 11 lay on average 0.57 eV over the RPA's, HSE06's 0.36 over, DD-PBE0's 0.04 under and HISS's 0.06 over (19, 12, 1 and 2% of G₀W₀'s gap). The correction for images puts its whole charge at the H, which by a model of two point charges lowers its level by about 0.02 eV.", "lab_check": "Nothing that this method gives for defects in this film has been checked against measurements. Against six measured amorphous oxides with Sn or Mg, HSE06's gaps were on average 31% too narrow, and HISS's and DD-PBE0's 12 and 15% off (root mean squares). What follows is of the same method in oxides of In, Ga and Zn alone. We found no measured thermodynamic level or formation energy of this defect in an amorphous film, so those and their trends with composition are unchecked. r²SCAN and HSE06 make H a shallow donor in crystalline ZnO, In₂O₃ and β-Ga₂O₃, as H or muonium is observed to be, while DD-PBE0 and HISS put its (+1/−1) level 0.3 eV under β-Ga₂O₃'s conduction edge. In dense amorphous InGaZnO₄ each method makes the lowest H⁺ stabler than the lowest H⁻ up to the conduction edge, in all eight cells, and in HSE06 no neutral atom was stable at any of 58 sites, as measured carriers and muons imply. A hydroxyl beside two trapped electrons, which was searched after that check, is stabler than the cell's lowest H⁺ at the edge in one of them in DD-PBE0 and HISS, and in none in r²SCAN or HSE06. With no bar set, H⁻'s filled level there (at the 50 or so sites where it stood out from the valence band) was on average 27% shallower in HSE06 than a measured state that grows with H but may be OH's, and 3 to 6% deeper in HISS and DD-PBE0. Five of hydrogen's harmonic wavenumbers in crystalline ZnO and In₂O₃ were 5.3% from measured ones in r²SCAN (root mean square, with the stretches' anharmonicity taken out), which just misses our bar of 5%. HSE06's gap of amorphous InGaZnO₄ is 21% under measured ones, and DD-PBE0's and HISS's are 8 to 9% over.", "cell": {"atoms": "In30 Hf10 Zn20 O85", "side_Å": 12.21, "film's_density_g/cm³": 7.16}, "site": "cell 2, site 131, an O that was chosen at random, apart from its cell's others", "cell's_gap_eV": {"r²SCAN": 1.65, "HSE06": 2.68, "DD-PBE0": 3.4, "HISS": 3.58, "HSE06, relaxed": 2.74}, "calculated_static_permittivity_in_the_correction": 17.2, "charges": [{"charge": "+1", "starting_structures": "56, of which 16 went to another place or bonding", "hydrogen_is": "a hydroxyl", "hydrogen": [{"nearest_O_Å": 1.012, "next_O_Å": 1.54, "between_those_O_Å": 2.53, "nearest_O's_metals": "In at 2.16 Å (6 O), Hf at 2.19 Å (7 O), In at 2.32 Å (6 O)", "Bader_charge_e": 0.61}], "from_the_chosen_site_Å": 2.77, "film's_change": {"furthest_move": "O by 0.51 Å", "move_over_0.5_Å": "1 O"}, "atoms_within_3.5_Å_xyz": "H 0.00 0.00 0.00; O -0.40 0.89 -0.26; O 0.92 -1.22 0.18; In 0.62 0.62 -2.15; Zn -0.66 -2.18 -0.52; O 0.90 1.04 2.03; O -1.30 -0.69 1.97; Hf -1.10 1.60 1.69; O -0.61 -1.14 -2.24; Hf 0.80 -0.97 2.31; Zn 1.77 1.95 0.58; O 2.38 0.97 -0.96; O -2.96 0.94 0.63; In -2.30 1.91 -1.14; Hf 2.85 -1.28 -0.74; O -0.63 2.48 -2.37", "H's_wavenumbers_cm⁻¹": [2766, 1312, 951], "formation_energy_eV": {"r²SCAN": -0.45, "HSE06": -0.3, "DD-PBE0": 0.02, "HISS": 0.04, "HSE06, relaxed": -0.26}, "of_which_the_images'_correction_in_r²SCAN_eV": 0.09, "to_add_for_a_free_energy_eV": {"for its H, against 0.05 bar of H₂": {"100 °C": 0.43, "250 °C": 0.56}}}, {"charge": "0", "searched_without": "any start from the hydroxyl beside trapped electrons, which with one electron may be a form too, and the lowest", "starting_structures": "2, of which 2 gave electrons to the conduction band", "no_form": "r²SCAN found none here, and the hybrids weren't tried."}, {"charge": "−1", "searched_as": "H⁻ on metal", "starting_structures": "45, of which 4 went to another place or bonding and 10 gave electrons to the conduction band", "hydrogen_is": "H on metal", "hydrogen": [{"nearest_O_Å": 2.5, "its_metals": "Zn at 1.53 Å (3 O)", "Bader_charge_e": -0.38}], "from_the_chosen_site_Å": 2.98, "film's_change": {"furthest_move": "O by 1.10 Å", "move_over_0.5_Å": "6 O and 1 In", "bonds_broken": "4 In–O, 1 Hf–O and 1 Zn–O", "bonds_made": "1 In–O and 2 Zn–O"}, "atoms_within_3.5_Å_xyz": "H 0.00 0.00 0.00; Zn -0.54 0.08 -1.43; O 2.32 -0.64 0.67; O -2.12 -1.04 0.96; O 0.95 2.36 0.28; Hf 2.59 1.21 -0.13; O -0.85 2.00 -1.96; O -0.91 1.98 2.08; Hf -1.11 2.81 0.13; O 0.18 -0.94 -2.92; In -1.64 0.18 2.62; O -2.43 -0.53 -1.98; O 0.17 -2.77 1.66; O -2.78 1.62 0.32; Hf -1.54 -2.94 0.47; In 1.59 -1.56 2.52; O 2.30 1.17 -2.18; In 1.07 1.91 2.63; O 0.34 -0.08 3.42; Hf -3.45 -0.17 -0.28", "H's_wavenumbers_cm⁻¹": [1884, 654, 464], "highest_filled_Kohn–Sham_level_with_over_8%_on_H,_where_near_or_over_the_valence_edge_eV": {"r²SCAN": -1.27, "HSE06": -2.12, "DD-PBE0": -2.83, "HISS": -2.9, "HSE06, relaxed": -2.16}, "formation_energy_eV": {"r²SCAN": 1.17, "HSE06": 0.96, "DD-PBE0": 0.64, "HISS": 0.48, "HSE06, relaxed": 0.93}, "of_which_the_images'_correction_in_r²SCAN_eV": 0.06}, {"charge": "−1", "searched_as": "a hydroxyl beside two trapped electrons", "starting_structures": "94, of which 51 gave electrons to the conduction band, 13 went to another place or bonding and 9 trapped their charge elsewhere in the film", "hydrogen_is": "a hydroxyl", "hydrogen": [{"nearest_O_Å": 1.019, "next_O_Å": 1.51, "between_those_O_Å": 2.51, "nearest_O's_metals": "In at 2.16 Å (6 O), In at 2.30 Å (6 O), Hf at 2.32 Å (7 O), Zn at 2.43 Å (4 O)", "Bader_charge_e": 0.62}], "trapped_electrons": {"of_the_highest_filled_level": "In with 4 O has 24% (and gains 0.78 e), Zn with 3 O has 17% (and gains 0.35 e)", "closest_of_those_metals": "In–Zn at 2.55 Å, against 3.09 in the perfect film"}, "from_the_chosen_site_Å": 2.76, "film's_change": {"furthest_move": "O by 2.10 Å", "move_over_0.5_Å": "5 O, 2 Zn and 1 In", "bonds_broken": "4 In–O and 4 Zn–O", "bonds_made": "6 In–O, 1 Hf–O and 4 Zn–O"}, "atoms_within_3.5_Å_xyz": "H 0.00 0.00 0.00; O -0.34 0.92 -0.27; O 0.82 -1.24 0.25; Zn -0.79 -2.21 -0.46; In 0.58 0.73 -2.22; O -1.24 -0.60 2.04; O 0.94 1.06 2.04; Zn 1.71 1.96 0.53; Hf -1.10 1.60 1.81; Hf 0.83 -0.92 2.37; O 2.44 0.96 -0.96; Hf 2.71 -1.30 -0.69; In -2.24 1.92 -1.09; O -2.96 0.94 0.69; O 1.65 -1.12 -2.61; In -2.09 -1.17 -2.39", "H's_wavenumbers_cm⁻¹": [2645, 1294, 996], "trapped_electrons'_Kohn–Sham_level_eV": {"r²SCAN": -0.42, "HSE06": -1.0, "DD-PBE0": -1.68, "HISS": -1.52, "HSE06, relaxed": -1.02}, "formation_energy_eV": {"r²SCAN": 0.9, "HSE06": 0.85, "DD-PBE0": 0.52, "HISS": 0.72, "HSE06, relaxed": 0.81}, "of_which_the_images'_correction_in_r²SCAN_eV": 0.03, "relaxed_at_+1,_in_r²SCAN_at_the_lower_cutoff": {"over_the_form_given_at_+1_eV": 0.65, "film's_furthest_atom_from_its_first_place_Å": 1.81}}], "level_(+1/−1)_from_the_conduction_edge_eV": {"r²SCAN": 0.68, "HSE06": 0.57, "DD-PBE0": 0.25, "HISS": 0.22, "HSE06, relaxed": 0.53}, "that_level_with_each_form_at_−1_eV": {"searched as H⁻ on metal": {"r²SCAN": 0.81, "HSE06": 0.63, "DD-PBE0": 0.31, "HISS": 0.22, "HSE06, relaxed": 0.6}, "searched as a hydroxyl beside two trapped electrons": {"r²SCAN": 0.68, "HSE06": 0.57, "DD-PBE0": 0.25, "HISS": 0.34, "HSE06, relaxed": 0.53}}, "stable_charge_at_the_conduction_edge,_before_any_hop": {"r²SCAN": "+1", "HSE06": "+1", "DD-PBE0": "+1", "HISS": "+1", "HSE06, relaxed": "+1"}, "those_methods_agree_on_it": true, "notes": ["In the second form at −1, the film doesn't go back once the defect is undone, but in r²SCAN stays 0.40 eV over where it began."], "note_on_the_runs": "A run of rough relaxations has up to four, with the time of all and the steps of the longest.", "run_times": ["rough r²SCAN relaxations of a search, in our DFT code, 58 runs (145 to 146 atoms): 67 to 2,917 s each on 4 vCPUs (AMD EPYC, Intel Xeon).", "relaxations with a learned potential, and not DFT, 2 runs (146 atoms): 4 to 7 s each on one shared H100.", "r²SCAN relaxation and single point, in our DFT code, 5 runs (145 to 146 atoms): 185 to 440 s each on 8 vCPUs (AMD EPYC, Intel Xeon).", "single points in HSE06, DD-PBE0, HISS, with the search for lower states, in our DFT code, 4 runs (145 to 146 atoms): 41 to 45 s each on one H100.", "HSE06 relaxation and single point, in our DFT code, 4 runs (145 to 146 atoms): 23 to 26 s each on one H100.", "r²SCAN force constants by finite differences, in our DFT code, 3 runs (146 atoms): 152 to 693 s each on 8 vCPUs (AMD EPYC, Intel Xeon).", "the molecule H₂ in each method, in our DFT code (2 atoms): 128 s on 8 vCPUs (AMD EPYC).", "single points in r²SCAN, HSE06, DD-PBE0, HISS, with the search for lower states, in our DFT code (145 atoms): 2,142 s on 32 vCPUs (AMD EPYC).", "single points in HSE06, with the search for lower states, in our DFT code (145 atoms): 621 s on 32 vCPUs (AMD EPYC)."]}